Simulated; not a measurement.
{"formula": "KRu(PO4)2", "space_group": "P-1", "property": "orbital make-up of the electronic states", "method": {"name": "r²SCAN, with Löwdin's projections of the states", "program": "our DFT code", "known_error": "In our tests on 61 crystals, our DFT code and VASP agreed within 0.05 eV on a centre and 1 point on a share nine times in ten, but another choice of orbitals often changes a share by 10 to 60% of itself, and typically moves a centre by 0.1 eV, or by 0.3 for an early metal's d and 0.7 for a metal's p."}, "notes": ["Our DFT code projects the states on free atoms' orbitals, made orthogonal by Löwdin's method, and our own script averages over energy, so counts and shares are approximate.", "A shell's centre is the mean energy of the middle 80% of its filled states, over all its element's atoms, and its marks are the means around their 10% and 90% points. Its count includes its share of the bonds, so a formally empty shell has one too.", "What a shell has below the lowest energy that is counted, as in the 2s bands of N, O and F, is left out, so its count can be short.", "Energies are from the valence-band top, and states are counted down to −12 eV, or −17 for K 3p. A shell may have gaps between its marks, so its centre is a mean and needn't be a level. Weight in a distant band can pull a mark far out, and the centre too.", "The shares of the highest filled and the lowest empty state are means over any states that are degenerate with them. Those within 0.3 eV can differ, since a flatter band nearby can outweigh that state.", "The rest of the states lies in shells that aren't named, such as most elements' outer s, or in no orbital, as between the atoms. Most metals' empty p shells aren't projected on, so their neighbours' counts and shares take in part of that weight.", "The remaining notes are on the crystal's structure and ground state.", "r²SCAN can choose the wrong magnetic order, or give one to a crystal that really has none."], "caution": "The crystal's structure or ground state is in some doubt; see the notes after the results.", "values": {"filled_shells": {"K 3p": {"electrons_per_atom": 6.0, "centre_eV": -10.7, "lower_mark_eV": -10.8, "upper_mark_eV": -10.6}, "Ru 4d": {"electrons_per_atom": 5.6, "centre_eV": -4.29, "lower_mark_eV": -8.3, "upper_mark_eV": -0.5}, "P 3p": {"electrons_per_atom": 1.1, "centre_eV": -5.19, "lower_mark_eV": -7.9, "upper_mark_eV": -1.9}, "O 2p": {"electrons_per_atom": 4.9, "centre_eV": -3.19, "lower_mark_eV": -7.3, "upper_mark_eV": -0.7}}, "shares_within_0.3_eV_of_the_valence_band_top_percent": {"O 2p": 73, "Ru 4d": 25, "the rest": 2}, "shares_within_0.3_eV_of_the_conduction_band_bottom_percent": {"Ru 4d": 64, "O 2p": 31, "P 3p": 1, "the rest": 4}, "shares_of_the_highest_filled_state_percent": {"O 2p": 69, "Ru 4d": 29, "the rest": 2}, "shares_of_the_lowest_empty_state_percent": {"Ru 4d": 70, "O 2p": 25, "P 3p": 2, "the rest": 3}}, "structure": {"cell": {"a": 4.786, "b": 4.819, "c": 8.008, "alpha": 86.27, "beta": 86.13, "gamma": 65.24}, "sites": [["K", "1a", 0, 0, 0], ["Ru", "1b", 0, 0, 0.5], ["P", "2i", 0.37, 0.3687, 0.3013], ["O", "2i", 0.2317, 0.2383, 0.4517], ["O", "2i", 0.2603, 0.716, 0.3347], ["O", "2i", 0.2736, 0.7791, 0.6787], ["O", "2i", 0.2961, 0.3247, 0.1315]], "relaxed_in": "r²SCAN", "starting_structure": "a calculated one, made by putting other elements into a structure from the Materials Project or the Crystallography Open Database and relaxing it with the learned potential PET-OMat"}, "ground_state": {"method": "r²SCAN", "program": "our DFT code", "energy_above_hull_meV_per_atom": 0, "magnetic_order": "antiferromagnetic"}, "notes_on_the_results": {"notes": ["The highest energy at which K 3p holds most of the states is −10.62 eV, and the next band begins 0.90 eV above that.", "The remaining notes are on the crystal's structure and ground state.", "The crystal's relaxation began in space group C2/m with 12 atoms in the primitive cell, and didn't keep that symmetry.", "Without a U, the gap in r²SCAN of a compound with moments on an open d shell can be several times too narrow.", "The ground state leaves out spin–orbit coupling, which is strong on Ru, and can change or remove the moments, and with them the order and any gap."]}, "run_times": {"this_property": ["Our DFT code, r²SCAN single point with density of states (24 atoms, 96 k-points, 588-point k-mesh for the density of states, spin-polarised): 77 s on 16 vCPUs (AMD EPYC)."]}}